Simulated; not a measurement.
{"formula": "C22H16CuN10O6", "space_group": "P-1", "property": "effective masses", "method": {"name": "r²SCAN+rVV10 without spin–orbit coupling or phonons, as the bare bands' conductivity masses, averaged over each edge's carriers at 300 K", "program": "The DFT code and BoltzTraP2 26.3.1"}, "notes": ["A carrier's mass is the harmonic mean over directions.", "The distance to the next band is the least at one k-point, among the states within 0.1 eV of the edge.", "A density-of-states mass is that of one band with both spins which would hold as many carriers.", "The moments are held in their order, which a real crystal may have lost at 300 K. Another order, even of nearly the same energy, can halve or double a heavy mass.", "Values are capped at 50 mₑ. A heavier mass is only rough, and the interpolation's noise can make it far too light.", "Coordinates of k are in the reciprocal axes of the conventional cell.", "The remaining notes are on the crystal's structure and ground state.", "Without a U, the gap in r²SCAN+rVV10 of a compound with moments on an open d shell can be several times too narrow.", "r²SCAN+rVV10 can choose the wrong magnetic order, or give one to a crystal that really has none."], "caution": "Some of these results are doubtful; see the notes after them.", "values": {"electron_mass_mₑ": "over 50", "electron_masses_by_direction_mₑ": {"at 8° from b": "over 50", "at 16° from [10−1]": "over 50", "at 15° from [1−11]": "over 50"}, "electron_density_of_states_mass_mₑ": 16, "effective_density_of_conduction_states_at_300_K_per_cm3": 1.7e+21, "conduction_bottom_at": "zone-boundary point k = (0.5, 0, 0.5)", "distance_to_the_next_conduction_band_of_its_spin_eV": 0.85, "distance_to_the_conduction_bottom_of_the_other_spin_eV": 0.82, "hole_mass_mₑ": "over 50", "hole_masses_by_direction_mₑ": {"at 5° from [1−10]": 25, "at 8° from the normal to the ab plane": "over 50", "at 15° from [110]": "over 50"}, "hole_density_of_states_mass_mₑ": 9.9, "effective_density_of_valence_states_at_300_K_per_cm3": 7.8e+20, "valence_top_at": "zone-boundary point k = (0, 0, 0.5)", "distance_to_the_next_valence_band_of_its_spin_eV": 0.14, "distance_to_the_valence_top_of_the_other_spin_eV": 0.13}, "structure": {"cell": {"a": 6.95, "b": 8.857, "c": 9.724, "alpha": 76.06, "beta": 76.04, "gamma": 67.52}, "sites": [["Cu", "1a", 0, 0, 0], ["C", "2i", 0.0363, 0.4441, 0.1828], ["C", "2i", 0.1321, 0.7394, 0.8333], ["C", "2i", 0.1365, 0.6084, 0.7758], ["C", "2i", 0.1746, 0.1439, 0.4858], ["C", "2i", 0.197, 0.2397, 0.0296], ["C", "2i", 0.2063, 0.3665, 0.0854], ["C", "2i", 0.2353, 0.2728, 0.5023], ["C", "2i", 0.288, 0.0467, 0.3841], ["C", "2i", 0.293, 0.8141, 0.7925], ["C", "2i", 0.4087, 0.3039, 0.4168], ["C", "2i", 0.4742, 0.7968, 0.6873], ["O", "2i", 0.1377, 0.8336, 0.2149], ["O", "2i", 0.375, 0.6792, 0.3476], ["O", "2i", 0.3886, 0.6162, 0.1417], ["N", "2i", 0.0323, 0.1872, 0.0689], ["N", "2i", 0.2668, 0.9407, 0.8573], ["N", "2i", 0.3026, 0.7082, 0.2338], ["N", "2i", 0.4128, 0.0078, 0.8035], ["N", "2i", 0.4607, 0.0785, 0.3006], ["H", "2i", 0.0384, 0.5472, 0.2231], ["H", "2i", 0.0377, 0.1221, 0.5558], ["H", "2i", 0.1427, 0.3477, 0.5844], ["H", "2i", 0.2585, 0.9435, 0.363], ["H", "2i", 0.2746, 0.5472, 0.7033], ["H", "2i", 0.324, 0.179, 0.9503], ["H", "2i", 0.3424, 0.4054, 0.0491], ["H", "2i", 0.4538, 0.404, 0.4271]], "relaxed_in": "r²SCAN+rVV10", "starting_structure": "a measured one from the Crystallography Open Database"}, "ground_state": {"method": "r²SCAN+rVV10", "program": "dft", "energy_above_hull_meV_per_atom": 400, "magnetic_order": "ferromagnetic", "kind_of_order_is_decided_in_this_method": false}, "notes_on_the_results": {"notes": ["The conduction band comes within 0.02 eV of its bottom at the zone-boundary point k = (0, 0, 0.5) too.", "Electrons, whose edge lies at the zone-boundary point k = (0.5, 0, 0.5): 1700 mₑ at 8° from b, 2500 at 16° from [10−1] and 9900 at 15° from [1−11], with a harmonic mean of 2700. Their band comes within 0.02 eV of that edge at the zone-boundary point k = (0, 0, 0.5), where the gap counts as direct. Their density-of-states mass, that of one band with both spins which would hold as many carriers as all their valleys do, is 16.4 mₑ. At the edge's own wavevector, the next band of its spin lies 1.03 eV higher. Among the states within 0.1 eV of the edge, that vertical distance falls to about 0.85 eV. The other spin's edge lies about 0.82 eV higher.", "Holes, whose edge lies at the zone-boundary point k = (0, 0, 0.5): 24.9 mₑ at 5° from [1−10], 77 at 8° from the normal to the ab plane and 170 at 15° from [110], with a harmonic mean of 51. Their density-of-states mass, that of one band with both spins which would hold as many carriers as all their valleys do, is 9.89 mₑ. At the edge's own wavevector, the next band of its spin lies 0.37 eV lower. Among the states within 0.1 eV of the edge, that vertical distance falls to about 0.14 eV. The other spin's edge lies about 0.13 eV lower.", "HSE06 puts the conduction bottom at zone-boundary point k = (0.5, 0.5, 0.5), so the electrons' masses may differ from these.", "HSE06 puts the valence top at zone-boundary point k = (0.5, 0.5, 0.5), so the holes' masses may differ from these.", "The gap of these bands, 1.48 eV, is well under HSE06's, 3.07, but HSE06 can overstate the gaps of such compounds, so either may be the nearer.", "The remaining notes are on the crystal's structure and ground state.", "The magnetic order is undecided, since the lowest states are too close to rank with confidence."], "on_the_method": {"known_error": "We have no test on magnets or on crystals of molecules or on bands as narrow as its electrons' and holes', whose masses depend strongly on the functional, and whose real carriers often hop as small polarons."}}, "run_times": {"this_property": ["r²SCAN+rVV10 single point with band energies, 5 runs (55 atoms, 96 k-points, spin-polarised): from 37 s (bands at 1 k-point) to 6.9 min (bands at 320 k-points) on 16 vCPUs, summing to 12 min.", "BoltzTraP2, band interpolation and Boltzmann transport (55 atoms, 10 bands, 172 irreducible k-points): 9 s on 4 vCPUs (AMD EPYC).", "Together these used 3.1 vCPU-hours."]}}